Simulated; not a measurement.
{"formula": "Ag2P3", "space_group": "C2/m", "property": "point defect", "of": {"defect": "N on P's site", "site": ["P", "4i", 0.32, 0, 0.0256]}, "method": {"name": "r²SCAN supercell at one k-point, searched from several starting structures in PBEsol, corrected for its size, and set against HSE06's band edges", "program": "VASP 6.6.1, with our DFT code for the band edges and the permittivity, and pydefect 0.10.1 for the correction", "known_error": "This sort of defect wasn't checked systematically, but donors' levels deeper than 0.1 eV were 0.4 eV from measured ones on average, and anion vacancies' 0.6 eV; formation energies were 0.5 eV off for Schottky and Frenkel pairs, nearly all in halides, and a like calculation of neutral oxygen vacancies was 0.8 eV off."}, "notes": ["An electron that might trap itself beside it wasn't sought. Only the nearest neighbours are listed, so longer bonds may be left out."], "caution": "Some of these results are doubtful; see the notes after them.", "structure": {"cell": {"a": 5.984, "b": 14.839, "c": 4.681, "beta": 109.64}, "sites": [["Ag", "4e", 0.25, 0.25, 0], ["Ag", "4h", 0, 0.1007, 0.5], ["P", "4i", 0.32, 0, 0.0256], ["P", "8j", 0.1698, 0.3814, 0.6846]], "relaxed_in": "r²SCAN", "starting_structure": "a calculated one, made by putting other elements into a structure from the Materials Project or the Crystallography Open Database and relaxing it with the learned potential PET-OMat"}, "values": {"stable_charges": null, "transition_levels": null, "formation_energy_with_fermi_level_at_valence_band_top_eV": null, "formation_energy_with_fermi_level_in_mid_gap_eV": null}, "ground_state": {"method": "r²SCAN", "program": "our DFT code", "energy_above_hull_meV_per_atom": 14, "magnetic_order": "none"}, "notes_on_the_results": {"notes": ["Charges from +2 to −2 were calculated, in a supercell of 50 atoms whose images lie 9.8 Å apart. There, at one mean-value k-point, away from Γ, VASP relaxed 17 defect structures with PBEsol, and then, with r²SCAN, the best at each charge that the defect held. A relaxation stops, often at its first step in the second functional, once it is predicted to gain under 4 meV more in the first or 8 meV in the second, and that gain is counted. One that runs out of steps may have up to 50 meV left. The size correction (after Kumagai and Oba) uses a static permittivity of 13.4 to 17.9 by axis. Of two sites it is on the one that is lowest at a charge of 0, by 0.04 eV in PBEsol. Its other charges were started only there, and on another site its levels may differ.", "The band edges are HSE06's, by our DFT code, 1.0 eV apart. Aligned by the mean electrostatic potential, HSE06's valence-band top lies 0.35 eV below r²SCAN's, and its conduction-band bottom 0.06 eV above r²SCAN's, whose gap is 0.61 eV with the supercell's settings. Unless it is said below, a deep level stays put while those edges move, so its depth changes by that edge's shift.", "The defect's levels aren't settled, since at a charge of +2 the whole cell rearranged. Started from the same rearrangement, the perfect supercell gains nothing that matters in PBEsol, so the rearrangement is the defect's own, and reaches too far for this cell.", "The study goes on without counting those runs of the defect, so none of the numbers below is settled. That leaves no calculated state at a charge of +2, though one there may be stable. It may lie far lower, so any formation energy below may be far too high, and any charge beyond those that were calculated is a guess. The states that are counted give no level in the gap.", "At a charge of 0, it has 3 P at 1.77 to 1.80 Å, where P had 3 P at 2.21 to 2.25 Å, and lies 0.5 Å off the site.", "Formation energy, not settled: 2.02 eV with the Fermi level in mid-gap (2.02 eV at the valence-band top and 2.02 eV at the conduction-band bottom), under the conditions of growth that favour the defect most, with chemical potentials, counted from the elements at 0 K, of −1.03 eV for N and −0.08 eV for P, in equilibrium with elemental Ag, N₂ gas at 1000 K and 1 bar and solid Ag₃P₁₁ from the Materials Project. These energies put the crystal 14 meV per atom above its competing phases of other formulas, which is within the functional's error, so it is taken as level with them, which narrows the chemical potentials' range or fixes them.", "At a charge of +2 at least one starting structure didn't settle, or rearranged the whole cell, and is left out.", "These further numbers aren't settled. A state at a charge of +2 isn't counted, since the whole cell rearranged. If it is counted, then by r²SCAN's own states, at +2, 0, −1 and −2, the uncounted state at a charge of +2 misses being stable by 1.08 eV.", "The remaining notes are on the crystal's structure and ground state.", "At its size, the gap in r²SCAN is typically 20 to 40% too narrow, by our tests, and can be under half the real one."]}, "run_times": {"this_property": ["Our DFT code, r²SCAN single point (10 atoms, 48 k-points): 8 s on 4 vCPUs (Intel Xeon Platinum 8488C).", "Our DFT code, HSE06 single point with band energies (10 atoms, 81 k-points, bands at 8 k-points): 2.7 min on 16 vCPUs (Intel Xeon).", "Our DFT code, r²SCAN single point with band energies (10 atoms, 108 k-points, bands at 4 k-points): 3 s on one H100 GPU.", "Our DFT code, r²SCAN DFPT Γ-point phonons, permittivity and Born charges with their ground state (10 atoms, 135 k-points, further k-points of its own for the field's response): 67 s on 16 vCPUs (AMD EPYC).", "pydefect, finite-size charge corrections, 16 runs: 2 to 3 s each on 4 vCPUs (AMD EPYC), summing to 37 s.", "Its runs, timed or not, include those on the perfect crystal, and any on an element, but not those behind its hull of competing phases."]}}